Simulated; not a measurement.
{"formula": "CaMoF6", "space_group": "R-3", "property": "magnetic ordering temperature, exchange couplings and magnons", "method": {"name": "r²SCAN+U (U = 2.7 eV on Mo) fit to collinear orders' energies, with a classical Monte Carlo", "program": "The DFT code and UppASD 6.0.2", "known_error": "On oxides and fluorides with a U it was mostly too low, and came within a quarter of the measured ordering temperature for 7 of 9 in our first test but only 1 of 11 in a second, where it gave 0.1 to 2 times the measured one, and it was far too high for a ferromagnetic iodide."}, "notes": ["These values belong to the calculated collinear order, which may well not be the real one, and another order would have others.", "The couplings are from the energies of collinear orders, with the relaxed crystal held. 12 runs were made, in cells of up to 32 atoms. The k-meshes have 24 to 49 points.", "The magnons are from linear spin-wave theory without anisotropy.", "The Curie–Weiss temperature is much rougher than an ordering temperature, and can have the wrong sign where couplings compete.", "A coupling's neighbours are the number of such pairs that an atom of its first site has, on average.", "With the same couplings, quantum spins S would have mean-field and Curie–Weiss temperatures (S + 1)/S times as large as these classical ones.", "With a U the couplings and magnons may still be too strong. Classical spins order too low, which can hide that in the temperature.", "The remaining notes are on the crystal's structure and ground state.", "The gap in r²SCAN+U may be too narrow, but a U on Mo or W can also open a gap in a crystal that is really a metal.", "r²SCAN+U can choose the wrong magnetic order, or give one to a crystal that really has none."], "caution": "The crystal's structure or ground state is in some doubt; see the notes after the results.", "values": {"curie_temperature_K": 0.56, "mean_field_temperature_K": 0.74, "curie_weiss_temperature_K": 0.74, "model_keeps_the_order": true, "magnon_bandwidth_meV": 0.29, "spin_wave_stiffness_meV_Å2": 0.88, "exchange_stiffness_pJ_per_m": 0.01, "mean_spins_with_what_they_induce_μB": {"Mo": 2.0}, "chief_couplings": [{"pair": "Mo–Mo", "distance_Å": 5.48, "neighbours": 6, "J_meV": 0.02}, {"pair": "Mo–Mo", "distance_Å": 5.93, "neighbours": 6, "J_meV": 0.02}, {"pair": "Mo–Mo", "distance_Å": 8.07, "neighbours": 6, "J_meV": 0.0}]}, "structure": {"cell": {"a": 5.478, "c": 15.049}, "sites": [["Ca", "3a", 0, 0, 0], ["Mo", "3b", 0, 0, 0.5], ["F", "18f", 0.0274, 0.4022, 0.2448]], "relaxed_in": "r²SCAN+U (U = 2.7 eV on Mo)", "starting_structure": "a calculated one from the Materials Project"}, "ground_state": {"method": "r²SCAN+U", "program": "dft", "energy_above_hull_meV_per_atom": 0, "magnetic_order": "ferromagnetic", "kind_of_order_is_decided_in_this_method": false}, "notes_on_the_results": {"notes": ["They are fitted to E = −Σ J e·e over pairs of unit vectors, so a positive J favours parallel spins. There are 3 couplings, out to 8.1 Å, which take in those of longer bonds. The fit misses the energies by 0.01 meV per spin, where those energies span 0.15 meV per spin.", "All of one atom's couplings add up to: Mo +0.19 meV.", "In the model this order is stable against every small turn, so no spiral, canting or other order lies lower.", "The remaining notes are on the crystal's structure and ground state.", "The magnetic order is undecided, since the lowest states are too close to rank with confidence.", "The gap depends on the order: in r²SCAN+U and on the same k-points, another state, with opposed spins and no net moment, has a gap that is 0.09 eV wider."]}, "run_times": {"this_property": ["r²SCAN+U single point, 10 runs (spin-polarised): from 8 s (16 atoms, 48 k-points) to 18 s (32 atoms, 3×3×3 k-mesh) on 16 vCPUs, summing to 2.1 min.", "r²SCAN+U single point, 2 runs (16 atoms, 49 k-points, spin-polarised): 10 to 13 s each on 4 vCPUs (AMD EPYC).", "UppASD, classical Heisenberg Monte Carlo temperature scan with the model's ground state and spin waves (1 spin and 9 couplings per cell, supercells of some thousands of spins): 23 s on 16 vCPUs (AMD EPYC).", "Together these used 41 vCPU-minutes."]}}